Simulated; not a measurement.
{"formula": "Tl3AgCr4O14", "space_group": "C2/c", "property": "electric field gradients and quadrupole couplings", "method": {"name": "r²SCAN", "program": "dft", "known_error": "In our tests on 74 crystals, 83 quadrupole couplings of various elements lay typically 10% from the measured ones, and within 25% four times in five, though small ones can be far off."}, "notes": ["The gradients are for atoms at rest. Vzz is the tensor's principal value of largest size. A coupling is the size of eQVzz/h, for the isotope's tabulated quadrupole moment Q (Stone, IAEA, INDC(NDS)-0833, 2021). A site's number counts its element's sites in the structure's order.", "Spin–orbit coupling is left out, which can move the gradients at and beside Tl. In our tests it moved some heavy elements' by next to nothing, and Bi's in Bi₂Se₃ by over half.", "We haven't compared a gradient at Tl1 and Tl2 with measurement, so the known error doesn't cover it.", "The remaining notes are on the crystal's structure and ground state.", "The gap in r²SCAN is typically 20 to 30% too narrow, by our tests."], "caution": "Some of these results are doubtful; see the notes after them.", "structure": {"cell": {"a": 10.281, "b": 10.426, "c": 13.505, "beta": 106.71}, "sites": [["Tl", "4e", 0, 0.0362, 0.25], ["Tl", "8f", 0.0674, 0.3167, 0.0041], ["Ag", "4e", 0, 0.4398, 0.25], ["Cr", "8f", 0.201, 0.0708, 0.5471], ["Cr", "8f", 0.206, 0.26, 0.7453], ["O", "8f", 0.1297, 0.2561, 0.2183], ["O", "8f", 0.1333, 0.437, 0.414], ["O", "8f", 0.1406, 0.0718, 0.0368], ["O", "8f", 0.142, 0.1561, 0.6395], ["O", "8f", 0.1506, 0.1435, 0.4383], ["O", "8f", 0.1491, 0.2134, 0.8386], ["O", "8f", 0.1615, 0.4064, 0.7128]], "relaxed_in": "r²SCAN", "starting_structure": "a calculated one from the Materials Project"}, "values": {"sites": {"Tl1": {"Vzz_1e21_V_per_m2": 8.43, "asymmetry": 0.87}, "Tl2": {"Vzz_1e21_V_per_m2": 7.62, "asymmetry": 0.35}, "Ag": {"Vzz_1e21_V_per_m2": -3.15, "asymmetry": 0.33}, "Cr1": {"Vzz_1e21_V_per_m2": 3.16, "asymmetry": 0.3, "isotope": "53Cr", "quadrupole_coupling_size_MHz": 11.5, "highest_NQR_line_MHz": 5.81}, "Cr2": {"Vzz_1e21_V_per_m2": 3.5, "asymmetry": 0.48, "isotope": "53Cr", "quadrupole_coupling_size_MHz": 12.7, "highest_NQR_line_MHz": 6.58}, "O1": {"Vzz_1e21_V_per_m2": -4.48, "asymmetry": 1.0, "isotope": "17O", "quadrupole_coupling_size_MHz": 2.77, "highest_NQR_line_MHz": 0.733}, "O2": {"Vzz_1e21_V_per_m2": 5.71, "asymmetry": 0.98, "isotope": "17O", "quadrupole_coupling_size_MHz": 3.53, "highest_NQR_line_MHz": 0.937}, "O3": {"Vzz_1e21_V_per_m2": -4.77, "asymmetry": 0.53, "Vzz_axis": "at 86° to its shortest bond (to Cr)", "isotope": "17O", "quadrupole_coupling_size_MHz": 2.95, "highest_NQR_line_MHz": 0.844}, "O4": {"Vzz_1e21_V_per_m2": 6.22, "asymmetry": 0.33, "Vzz_axis": "at 20° to its shortest bond (to Cr)", "isotope": "17O", "quadrupole_coupling_size_MHz": 3.85, "highest_NQR_line_MHz": 1.13}, "O5": {"Vzz_1e21_V_per_m2": -4.27, "asymmetry": 0.49, "Vzz_axis": "at 89° to its shortest bond (to Cr)", "isotope": "17O", "quadrupole_coupling_size_MHz": 2.64, "highest_NQR_line_MHz": 0.76}, "O6": {"Vzz_1e21_V_per_m2": -3.99, "asymmetry": 0.45, "Vzz_axis": "at 88° to its shortest bond (to Cr)", "isotope": "17O", "quadrupole_coupling_size_MHz": 2.47, "highest_NQR_line_MHz": 0.714}, "O7": {"Vzz_1e21_V_per_m2": -3.65, "asymmetry": 0.64, "Vzz_axis": "at 83° to its shortest bond (to Cr)", "isotope": "17O", "quadrupole_coupling_size_MHz": 2.26, "highest_NQR_line_MHz": 0.635}}}, "ground_state": {"method": "r²SCAN", "program": "dft", "energy_above_hull_meV_per_atom": 0, "magnetic_order": "none"}, "notes_on_the_results": {"notes": ["By Löwdin's projections, O2's p orbital along the axis of Vzz holds 1.49 electrons, and the two across it 1.61 each on average; O3's p orbital along the axis of Vzz holds 1.64 electrons, and the two across it 1.50 each on average; O4's p orbital along the axis of Vzz holds 1.52 electrons, and the two across it 1.67 each on average. These counts move charge from anions to cations, so they compare only between sites with like neighbours, and to about 0.03 electron. In our tests an imbalance of under 0.2 electron followed the gradient poorly.", "Where the asymmetry is near 1, Vzz's sign and axis say little."]}, "run_times": {"this_property": ["r²SCAN single point with electric field gradients (44 atoms, 60 k-points): 32 s on 16 vCPUs (AMD EPYC).", "r²SCAN single point (44 atoms, 60 k-points): 45 s on 16 vCPUs (AMD EPYC).", "Together these used 21 vCPU-minutes."]}}